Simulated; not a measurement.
{"formula": "Ti8InSb2", "space_group": "C2/m", "property": "Mössbauer parameters", "of": {"nucleus": "121Sb"}, "method": {"name": "r²SCAN", "program": "dft", "known_error": "In our tests its isomer shifts missed 16 measured ones by 0.5 mm/s on average, and its quadrupole couplings missed 83 measured ones of various elements, three of them Sb's, by 10% in the median."}, "notes": ["The parameters are for atoms at rest. Velocities are for the γ ray of 37.13 keV. The coupling is eQVzz, for the ground level's tabulated quadrupole moment Q of −543 mb (Stone, IAEA, INDC(NDS)-0833, 2021).", "The hyperfine field rests on the calculated magnetic order, leaves out its orbital and dipolar parts, and isn't given as a value. At Sb in Pd₂MnSb it was 15% too large (Phys. Rev. C 13, OSTI 7362589).", "The isomer shift is against InSb, from the density at the nucleus by a straight line that is fitted to the measured shifts of 16 sites. In our tests that line put InSb itself at +0.47 mm/s, and not at zero. How well it ranks similar crystals hasn't been tested.", "Spin–orbit coupling is left out, which can move the gradients at and beside In and Sb. In our tests it moved some heavy elements' by next to nothing, and Bi's in Bi₂Se₃ by over half.", "The gradients are those of the magnetic state, whose order, uneven filling of the orbitals or slight distortion can give a site a gradient or an asymmetry that the structure's symmetry forbids.", "The remaining notes are on the crystal's structure and ground state.", "r²SCAN can give a metal moments that are too large, or that the real one lacks, and can choose the wrong order."], "caution": "The crystal's structure or ground state is in some doubt; see the notes after the results.", "structure": {"cell": {"a": 15.994, "b": 3.843, "c": 7.138, "beta": 110.97}, "sites": [["Ti", "4i", 0.0804, 0, 0.4523], ["Ti", "4i", 0.1762, 0, 0.9245], ["Ti", "4i", 0.3532, 0, 0.7825], ["Ti", "4i", 0.4572, 0, 0.2587], ["In", "2a", 0, 0, 0], ["Sb", "4i", 0.2924, 0, 0.3342]], "relaxed_in": "r²SCAN", "starting_structure": "a calculated one from the Alexandria database"}, "values": {"sites": {"Sb": {"isomer_shift_mm_per_s": 1.94, "quadrupole_coupling_mm_per_s": -1.8, "Vzz_1e21_V_per_m2": 4.11, "asymmetry": 0.33, "Vzz_axis": "towards a neighbouring Ti", "contact_hyperfine_field_T": null}}}, "ground_state": {"method": "r²SCAN", "program": "dft", "energy_above_hull_meV_per_atom": 54, "magnetic_order": "antiferromagnetic"}, "notes_on_the_results": {"notes": ["At Sb the calculation gives a contact hyperfine field of size 4.5 T.", "By Löwdin's projections, Sb's valence shell holds 1.56 s and 3.92 p electrons, of which the p orbital along the axis of Vzz holds 1.29 electrons, and the two across it 1.31 each on average. These counts move charge from anions to cations, so they compare only between sites with like neighbours, and to about 0.03 electron. In our tests an imbalance of under 0.2 electron followed the gradient poorly. In a few test crystals an s electron was worth about −19 mm/s of shift, and a p electron +1.", "The remaining notes are on the crystal's structure and ground state.", "In its magnetic order, a distortion shifts atoms by up to 0.01 Å, which is averaged out in the structure that is given."]}, "run_times": {"this_property": ["r²SCAN single point with electric field gradients, 2 runs (22 atoms, spin-polarised): 2.2 min (240 k-points) and 16 min (576 k-points) on 16 vCPUs.", "r²SCAN single point (22 atoms, 240 k-points, spin-polarised): 1.9 min on 16 vCPUs (AMD EPYC).", "Together these used 5.4 vCPU-hours."]}}